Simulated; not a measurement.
{"formula": "LaAgAuAl2", "space_group": "I-4m2", "property": "Bader charges", "method": {"name": "r²SCAN, with Bader's analysis of the density", "program": "our DFT code", "known_error": "In our tests on over 100 crystals, our DFT code's and VASP's mean charges of an element differed by 0.01 e in the median, and by about 0.3 e at most, in perchlorates, where our DFT code's match a calculation with all the electrons."}, "notes": ["A Bader charge is not an oxidation state: in a salt it's usually smaller, and in an alloy it also counts how the atoms share the space.", "Our own script averages the atoms' charges, and gives any maximum of the density on a bond between two like atoms of a non-metal or metalloid to those atoms.", "Electrons between the atoms, as in an electride, count as an atom's unless the density has a maximum there.", "The values leave out spin–orbit coupling."], "values": {"mean_charges_e": {"La": 1.56, "Ag": -1.19, "Au": -1.99, "Al": 0.82}, "mean_basin_volumes_Å3": {"La": 23.1, "Ag": 24.8, "Au": 29.9, "Al": 14.2}}, "structure": {"cell": {"a": 4.518, "c": 10.412}, "sites": [["La", "2a", 0, 0, 0], ["Ag", "2c", 0, 0.5, 0.25], ["Au", "2d", 0, 0.5, 0.75], ["Al", "4e", 0, 0, 0.3753]], "relaxed_in": "r²SCAN", "starting_structure": "a calculated one from the Alexandria database"}, "ground_state": {"method": "r²SCAN", "program": "our DFT code", "energy_above_hull_meV_per_atom": 69, "magnetic_order": "none"}, "run_times": {"this_property": ["Our DFT code, r²SCAN single point with Bader charges (5 atoms, 864 k-points): 22 s on 4 vCPUs (AMD EPYC)."]}}